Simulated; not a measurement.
{"formula": "La14MgIn", "space_group": "P4/mmm", "property": "surface energy and work function", "of": {"face": "(1 0 0)", "terminations": ["La2.5Mg0.5 (out of La3Mg), with 4 La at 1.86 Å beneath it as cut", "La0.5Mg0.5 (out of La3Mg), with 4 La at 1.86 Å beneath it as cut"]}, "method": {"name": "r²SCAN on a slab", "program": "dft", "known_error": "In our r²SCAN tests on four faces of Fe and Ni, work functions were 0.25 to 1.0 eV too low, and Fe's mean surface energy matched measurement; other magnets' are untested."}, "notes": ["The slab was started in the crystal's magnetic order, and no other was tried at the face.", "The surface stress is rough: in our test on one face of a metal, it went from 0.8 to 1.9 N/m with the mesh and the thickness.", "The moments are sizes, for each element's outermost atoms, however deep those lie. Each is within a sphere whose radius is about 0.4 of its atom's shortest bond, so a change in that bond at the face changes the value by that alone.", "The cut shares one plane's atoms unevenly between the two sides, and a face that ends in a whole plane can have very different values.", "The cut breaks 23.4 La–La (3.64 to 3.74 Å), 6.5 La–Mg (3.65 to 3.70 Å) and 1.3 La–In (3.70 Å) bonds per nm², for the two new faces together.", "The slab's two sides differ, so its energy and stress are their means, and any pair of numbers is in the order of the terminations.", "The slab is bare and stoichiometric. A learned potential (PET-OMat) chose its cut and starting positions, from which r²SCAN relaxed it, with its middle held. A reconstruction may have been missed, and no other thickness was tried."], "caution": "Some of these results are doubtful; see the notes after them.", "structure": {"cell": {"a": 7.4, "c": 10.388}, "sites": [["La", "1a", 0, 0, 0], ["La", "1c", 0.5, 0.5, 0], ["La", "2e", 0, 0.5, 0.5], ["La", "2f", 0, 0.5, 0], ["La", "8r", 0.2515, 0.2515, 0.256], ["Mg", "1b", 0, 0, 0.5], ["In", "1d", 0.5, 0.5, 0.5]], "relaxed_in": "r²SCAN", "starting_structure": "a calculated one from the Alexandria database", "slab": {"atoms": 64, "thickness_A": 14.8, "surface_cell": {"a": 7.4, "b": 20.78, "gamma": 90.0}}}, "values": {"mean_surface_energy_J_per_m2": 0.82, "work_function_eV": [2.85, 2.93], "mean_tensile_surface_stress_averaged_over_directions_N_per_m": 0.7, "outer_atoms_move_out_from_slab_middle_A": [{"La": -0.19, "Mg": -0.25}, {"La": -0.34, "Mg": -0.33}], "moment_within_spheres_of_topmost_atoms_μB": [{"La": {"least": 0.04, "greatest": 0.37}}, {"La": 0.44}], "their_moment_within_spheres_in_the_crystal_μB": [{"La": {"least": 0, "greatest": 0.41}}, {"La": 0.41}]}, "ground_state": {"method": "r²SCAN", "program": "dft", "energy_above_hull_meV_per_atom": 21, "magnetic_order": "antiferromagnetic"}, "notes_on_the_results": {"notes": ["Those differ slightly, which adds to the error of any difference between the runs, and can by itself fail a check.", "Another cut of this face gives 0.83 J/m², as the mean of its two sides.", "The remaining notes are on the crystal's structure and ground state.", "Only some starts reach its moments, and DFT often gives such a metal moments that the real one lacks, so this one's may not be real."]}, "run_times": {"this_property": ["The learned potential PET-OMat, first guess at the structure, which DFT may not use (32 atoms): 13 s on 4 vCPUs (AMD EPYC).", "The learned potential PET-OMat, screening and relaxations of candidate slabs, 3 runs (at most 96 atoms): from 41 s (1 face) to 3.0 min (8 faces) on 16 vCPUs (AMD EPYC), summing to 4.7 min.", "r²SCAN relaxation in a fixed cell, with its SCF unconverged (64 atoms, 10 k-points, spin-polarised, cell with vacuum): 3.0 h on 16 vCPUs (Intel Xeon).", "r²SCAN relaxation in a fixed cell (64 atoms, 10 k-points, spin-polarised, cell with vacuum, 4 steps): 7.0 h on 32 vCPUs (Intel Xeon).", "r²SCAN single point (64 atoms, 24 k-points, spin-polarised, cell with vacuum): 19 min on 32 vCPUs (Intel Xeon).", "r²SCAN single point, 7 runs (spin-polarised): from 3.0 min (32 atoms, 256 k-points) to 17 min (64 atoms, 24 k-points, cell with vacuum) on 16 vCPUs, summing to 58 min.", "r²SCAN relaxation in a fixed cell, 4 runs (spin-polarised, cell with vacuum): from 1.8 min (32 atoms, 25 k-points, 4 steps) to 18 min (64 atoms, 10 k-points, 13 steps) on 16 vCPUs (AMD EPYC), summing to 36 min.", "Together these used 311 vCPU-hours.", "These runs were for 5 cuts of its faces together."]}}